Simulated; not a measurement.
{"formula": "YbBiO4", "space_group": "P2/c", "property": "band gap and magnetic moments under pressure", "method": {"name": "r²SCAN, from cells of slightly less and more volume with the shape and atoms relaxed, at 0 K", "program": "dft", "known_error": "In our tests of r²SCAN on nine mostly stiff crystals without moments, the gap's dE/d ln V was on average 1.0 eV from the measured one and its dE/dP 7 meV per GPa, though a soft crystal's error per GPa can be many times that, and those tests say nothing of a magnet's slopes."}, "notes": ["The remaining notes are on the crystal's structure and ground state.", "r²SCAN binds trivalent Yb too weakly, by about 0.6 eV for each Yb atom beyond its usual error, and divalent YbCl₂ by 0.4, in our tests against measurement. It also puts Yb's filled 4f levels too high, which narrows the gap of a compound of divalent Yb or closes it.", "The ground state's two gaps alone don't show whether spin–orbit coupling has inverted the bands.", "Beside the open 4f shell of trivalent Ce, Eu or Yb, the gap in r²SCAN usually opens at the 4f levels, and was 4 to 8 times too narrow in our tests on five oxides.", "With spin–orbit coupling a gap in r²SCAN is usually too narrow, unless the bands are inverted, so it needn't be nearer the real one than the gap without.", "r²SCAN can choose the wrong magnetic order, or give one to a crystal that really has none."], "caution": "Some of these results are doubtful; see the notes after them.", "structure": {"cell": {"a": 5.208, "b": 5.421, "c": 5.402, "beta": 93.16}, "sites": [["Yb", "2e", 0, 0.2397, 0.25], ["Bi", "2f", 0.5, 0.7262, 0.25], ["O", "4g", 0.2433, 0.0505, 0.5603], ["O", "4g", 0.249, 0.4551, 0.973]], "relaxed_in": "r²SCAN", "starting_structure": "a guess, made by putting other elements into another crystal's structure, and relaxing or resizing it with learned potentials"}, "values": {"gap_slope_with_pressure_meV_per_GPa": -2.0, "gap_slope_with_log_volume_eV": 0.27, "least_direct_gap_slope_with_log_volume_eV": 0.52, "log_moment_slope_with_log_volume": 0.03, "hydrostatic_bulk_modulus_GPa": 134}, "ground_state": {"method": "r²SCAN", "program": "dft", "energy_above_hull_meV_per_atom": 0, "band_gap_eV": 0.66, "band_gap_with_spin_orbit_eV": 0.45, "magnetic_order": "antiferromagnetic"}, "notes_on_the_results": {"notes": ["With 2% less and more volume (steps of 0.02 in ln V), and the shape and atoms relaxed, in the same magnetic order, the pressure changes by +2.89 and −2.48 GPa, which is a bulk modulus of 134 GPa. Each 1% of volume changes a by 0.31%, b by 0.46% and c by 0.29%, and the angles too.", "The r²SCAN gap changes by −6 meV when squeezed and by +4 meV when stretched, so dE/d ln V is 0.27 eV and dE/dP is −2.0 meV per GPa.", "The least direct gap changes by −10 meV when squeezed and by +11 meV when stretched, so its dE/d ln V is 0.52 eV and its dE/dP is −3.9 meV per GPa.", "The integral of the spin density's size, which is 0.17 μB per atom, changes by −0.01% when squeezed and by +0.10% when stretched, so d ln m/d ln V is 0.03.", "Its elastic constants didn't settle whether the structure is mechanically stable, and these results are for it with its symmetry kept.", "A slope of under 1 eV in the volume is within the method's error, so even its sign is unsure.", "Spin–orbit coupling may invert the bands, and these values, which leave it out, could then be far off."]}, "run_times": {"this_property": ["r²SCAN relaxation in a fixed cell, 9 runs (12 atoms, 250 k-points, spin-polarised): from 3.7 min (5 steps) to 15 min (7 steps) on 16 vCPUs (Intel Xeon), summing to 71 min.", "r²SCAN relaxation in a fixed cell, with its SCF unconverged, 2 runs (12 atoms, 250 k-points, spin-polarised): 4.5 to 5.8 min each on 16 vCPUs (Intel Xeon).", "r²SCAN single point with band energies, 3 runs (12 atoms, 250 k-points, spin-polarised): from 32 s (bands at 46 k-points) to 55 s (bands at 81 k-points) on 16 vCPUs (Intel Xeon), summing to 2.2 min.", "Together these used 22 vCPU-hours."]}}